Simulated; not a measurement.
{"formula": "BaAg2GeSe2S2", "space_group": "C2", "property": "lattice thermal conductivity", "of": {"temperature_K": 300}, "method": {"name": "the phonons' Boltzmann equation with three-phonon, four-phonon and isotope scattering, and wave-like tunnelling between branches, on forces from r²SCAN+rVV10", "program": "The DFT code, phono3py 4.13 and FourPhonon 1.3, with our own scripts for the force constants", "known_error": "In our tests near 300 K, some in PBEsol, crystals that were too anharmonic for this method or had imaginary modes came out at 0.3 to 4 times the measured value."}, "notes": ["Se and S are ordered here on sites with like surroundings, over which a real sample may mix them at random. The conductivity is the ordered model's. Scattering by disorder is left out, so the disordered alloy's may be several times lower, above all where it mixes unlike masses.", "Wavevectors q are in the reciprocal axes of the conventional cell.", "The remaining notes are on the crystal's structure and ground state.", "r²SCAN+rVV10 puts Cu's and Ag's filled d levels too high, so such a compound's gap is typically 0.6 to 1.1 eV too narrow, and can close."], "caution": "Some of these results are doubtful; see the notes after them.", "structure": {"cell": {"a": 10.664, "b": 6.895, "c": 7.103, "beta": 130.57}, "sites": [["Ag", "4c", 0.1914, 0, 0.6772], ["Ba", "2a", 0, 0.9782, 0], ["Ge", "2b", 0, 0.5046, 0.5], ["Se", "4c", 0.1553, 0.3035, 0.8532], ["S", "4c", 0.1634, 0.6864, 0.4805]], "relaxed_in": "r²SCAN+rVV10", "starting_structure": "a calculated one from the Open Quantum Materials Database"}, "values": {"conductivity_W_per_m_K": null}, "ground_state": {"method": "r²SCAN+rVV10", "program": "dft", "energy_above_hull_meV_per_atom": 4, "magnetic_order": "none"}, "notes_on_the_results": {"notes": ["The conductivity isn't settled, since at 300 K the calculated widths of its phonons are on average 9.5% of their frequencies, and we trust this perturbation theory only up to 8%. Without four-phonon scattering, whose calculated rates are unsure once they are so high, the mean width would be 3.7%. The fitted force constants give no imaginary phonon.", "The solution itself came to 0.60 W/(m K), as a mean over directions. That and the figures below may be far off, and count as no values. In our tests, crystals that were too anharmonic mostly came out at 0.4 to 0.9 times their measured conductivities, but CuI at 4 times. The force constants were fitted to the forces in 178 randomly displaced supercells, with Born charges found by perturbation theory with r²SCAN.", "By direction, the solution came to 0.56 W/(m K) along a, 0.77 along b and 0.47 along c, and its principal values are 0.46, 0.58 and 0.77. The lowest lies 18° from the normal to a and b.", "The heat capacity is 1.58 MJ/(m³ K). In displacements as large as classical thermal motion's, the cubic forces are 21% of the harmonic ones. The strongest bonds set that figure, which says little of a loosely held atom. Over all the modes, most of which carry little heat, the phonons' widths are on average 9.5% of their frequencies, and would be 3.7% without four-phonon scattering. Four-phonon collisions make 26% of the scattering of those that carry the heat.", "Half of the heat is carried by phonons below 26 cm⁻¹, and nine tenths below 115, in a spectrum that reaches 397 and whose widest gap runs from 293 to 369. Half is carried by free paths of over 11 nm, in modes that hold 0.66% of the heat capacity. Half is carried by phonons that are faster than 1.6 km/s, and half by those that live longer than 6.3 ps. These medians follow whichever modes still carry the heat, so more scattering can raise them.", "By frequency, in steps of 20 cm⁻¹ from zero, the shares of the heat are 34, 33, 6, 11, 4, 3, 3 and 2%, with 5% above 160. By branch, counted from the lowest at each wavevector, the first 6 carry 24, 27, 17, 0, 1 and 3%, and the other 18 together 27%.", "These are the 8 modes with the largest shares of the heat on this mesh of 1,386 wavevectors, each with its number of equivalent wavevectors, its frequency, speed and lifetime, and their joint share: branch 3 at q = (0, 1/11, 0), ×2, 19 cm⁻¹, 4.2 km/s, 25 ps, 4.3%; branch 2 at q = (1/7, 0, 0), ×2, 11 cm⁻¹, 1.7 km/s, 86 ps, 3.6%; branch 3 at q = (1/7, 1/11, 0), ×4, 25 cm⁻¹, 3.4 km/s, 14 ps, 3.5%; branch 1 at q = (0, 1/11, 0), ×2, 7 cm⁻¹, 1.7 km/s, 92 ps, 2.5%; branch 3 at q = (1/7, 0, 0), ×2, 18 cm⁻¹, 2.8 km/s, 17 ps, 1.9%; branch 2 at q = (1/7, 1/11, −1/9), ×4, 13 cm⁻¹, 1.8 km/s, 25 ps, 1.7%; branch 2 at q = (1/7, 1/11, 0), ×4, 15 cm⁻¹, 1.9 km/s, 20 ps, 1.6%; branch 1 at q = (1/7, 0, 0), ×2, 10 cm⁻¹, 1.8 km/s, 33 ps, 1.5%. The modes nearest Γ also stand for the longer waves that the mesh misses, so their shares, and those of the lowest frequencies, depend on the mesh. The four-phonon rates are sampled at random, so the lifetime and share of a mode that is scattered mostly that way can be far off.", "It would be 41% higher without four-phonon scattering, 1% higher with one isotope of each element, and the same by relaxation times. Tunnelling between modes gives 26% of it, or 0.16 W/(m K), which is left out of the shares of the heat above. Our own correction for the longest sound waves, which phono3py's mesh samples poorly, gives 10% of the conductivity. In grains of 100 nm, whose walls scatter every phonon, it is 0.52 W/(m K), or 87% as much. That includes 0.16 W/(m K) of tunnelling, which was calculated again with the walls' scattering added to the modes' widths. Of the heat in those grains, tunnelling aside, half is carried below 30 cm⁻¹ and nine tenths below 127, and the lowest three branches carry 61%. With tunnelling, the conductivity within such a grain is 0.49 W/(m K) along a, 0.66 along b and 0.43 along c. Tunnelling isn't calculated again for the mean values without four-phonon scattering and with one isotope of each element, but is held at 0.16 W/(m K).", "By the fitted force constants, the lowest optical mode at Γ is 41 cm⁻¹, with 42% of its kinetic energy on Ba, 34% on Ag and 18% on Se; and the lowest mode of the waves that double the cell, at q = (0, 0, 1/2), is 32 cm⁻¹, with 86% of its kinetic energy on Ag. Under 40 cm⁻¹ the fit can be off by tens of cm⁻¹, and can hide a weak instability. A mode can be low because its atoms are heavy, so these shares needn't show which atom is held most loosely.", "At 300 K its phonons are strongly damped. Heat then also shifts their frequencies, which is left out, and can change the value by a third or more.", "A separate calculation of its harmonic spectrum, by frozen waves, found no imaginary mode at its own wavevectors."]}, "run_times": {"this_property": ["Drawing of randomly displaced supercells: 1 s on 4 vCPUs (AMD EPYC).", "r²SCAN+rVV10 single point, 138 runs: from 5 s (32 atoms, 2×2×2 k-mesh) to 24 s (40 atoms, 2×2×2 k-mesh) on 16 vCPUs, summing to 25 min.", "r²SCAN+rVV10 single point, 44 runs (24 atoms): from 18 s (9 k-points) to 26 s (12 k-points) on 4 vCPUs, summing to 16 min.", "r²SCAN DFPT permittivity and Born charges with their ground state (8 atoms, 192 k-points, further k-points of its own for the field's response): 54 s on 16 vCPUs (AMD EPYC).", "phono3py and FourPhonon, phonon Boltzmann transport with three-phonon scattering and randomly sampled four-phonon processes, after a fit of force constants to given forces (8 atoms, 1,386 three-phonon q-points): 7.3 min on 16 vCPUs (AMD EPYC).", "Together these used 9.9 vCPU-hours."]}}